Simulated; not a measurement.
{"formula": "CsZnPS4", "space_group": "P2_1/m", "property": "band gap", "method": {"name": "HSE06, without phonons or spin–orbit coupling, but for the values that name the coupling", "program": "dft", "known_error": "In our tests on 150 semiconductors to which it gave 1 to 4 eV, HSE06 missed the measured gap by 0.3 eV on average, and was up to about 1 eV too narrow in ionic ones."}, "notes": ["HSE06's band edges were sought on its k-mesh, at points where the ground state's bands lie at or near their edges, and where its own levels pointed to a narrower gap. So a place that symmetry doesn't fix is usually taken from those bands, and is only rough.", "Coordinates of k are in the reciprocal axes of the conventional cell."], "structure": {"cell": {"a": 5.825, "b": 7.275, "c": 9.285, "beta": 108.27}, "sites": [["Cs", "2e", 0.2058, 0.25, 0.3829], ["Zn", "2e", 0.6537, 0.25, 0.822], ["P", "2e", 0.1458, 0.25, 0.7963], ["S", "2e", 0.8272, 0.25, 0.6179], ["S", "2e", 1.0389, 0.25, 0.986], ["S", "4f", 0.3528, 0.0252, 0.786]], "relaxed_in": "r²SCAN+rVV10", "starting_structure": "a calculated one from the Alexandria database"}, "values": {"band_gap_eV": 3.41, "gap_type": "indirect", "valence_top_at": "zone-boundary point k = (0, 0, 0.5)", "conduction_bottom_at": "zone-boundary point k = (0.5, 0, −0.5)", "least_direct_gap_eV": 3.53, "least_direct_gap_at": "near k = (0.17, 0, −0.5)", "band_gap_with_spin_orbit_eV": 3.4}, "ground_state": {"method": "r²SCAN+rVV10", "program": "dft", "energy_above_hull_meV_per_atom": 52, "band_gap_eV": 2.63, "magnetic_order": "none"}, "notes_on_the_results": {"notes": ["The gap with spin–orbit coupling is HSE06's, less the 0.01 eV that the coupling takes from the gap in r²SCAN on this structure."]}, "run_times": {"this_property": ["HSE06 single point with band energies (14 atoms, 24 k-points, bands at 5 k-points): 21 s on 16 vCPUs (Intel Xeon).", "r²SCAN single point (14 atoms, 24 k-points): 13 s on 4 vCPUs (Intel Xeon).", "r²SCAN single point (14 atoms, 120 k-points): 10 s on 16 vCPUs (Intel Xeon).", "r²SCAN single point with band energies (14 atoms, 24 k-points, bands at 76 k-points): 14 s on 16 vCPUs (Intel Xeon).", "r²SCAN single point with band energies (14 atoms, 24 k-points, bands at 27 k-points): 24 s on 4 vCPUs (Intel Xeon).", "r²SCAN+SOC single point with band energies (14 atoms, 24 k-points, with a search for the band edges over many further k-points): 18 s on 16 vCPUs (Intel Xeon).", "Together these used 19 vCPU-minutes.", "Of these, the runs added for a study of the band edges with spin–orbit coupling (methods run: r²SCAN, r²SCAN+SOC) used 14 vCPU-minutes.", "A calculation may also rest on runs that weren't added for it."]}}